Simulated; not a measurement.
{"formula": "Co2NbSn", "space_group": "Fm-3m", "property": "orbital make-up of the electronic states", "method": {"name": "r²SCAN, with Löwdin's projections of the states", "program": "our DFT code", "known_error": "In our tests on 61 crystals, our DFT code and VASP agreed within 0.05 eV on a centre and 1 point on a share nine times in ten, but another choice of orbitals often changes a share by 10 to 60% of itself, and typically moves a centre by 0.1 eV, or by 0.3 for an early metal's d and 0.7 for a metal's p."}, "notes": ["Our DFT code projects the states on free atoms' orbitals, made orthogonal by Löwdin's method, and our own script averages over energy, so counts and shares are approximate.", "A shell's centre is the mean energy of the middle 80% of its filled states, over all its element's atoms, and its marks are the means around their 10% and 90% points. Its count includes its share of the bonds, so a formally empty shell has one too.", "Energies are from the Fermi level, and states are counted down to −12 eV, or −17 for Nb 4d, Sn 5s and Sn 5p. A shell may have gaps between its marks, so its centre is a mean and needn't be a level. Weight in a distant band can pull a mark far out, and the centre too.", "Densities of states are of both spins, and are converged to about 5%, except beside narrow peaks and in dips. Those at the Fermi level are averaged over about 0.1 eV, so beside a steep edge they take in its tail.", "The rest of the states lies in shells that aren't named, such as most elements' outer s, or in no orbital, as between the atoms. Most metals' empty p shells aren't projected on, so their neighbours' counts and shares take in part of that weight.", "These states are calculated without spin–orbit coupling, which would split Sn 5p.", "The remaining notes are on the crystal's structure and ground state.", "r²SCAN puts the magnetic metals Cr, Fe and Co too low in energy beside many of their compounds, so one that has been made can seem unstable, most of all where that element is among its competing phases.", "r²SCAN can give a metal moments that are too large, or that the real one lacks, and can choose the wrong order."], "structure": {"cell": {"a": 6.161}, "sites": [["Co", "8c", 0.25, 0.25, 0.25], ["Nb", "4a", 0, 0, 0], ["Sn", "4b", 0.5, 0.5, 0.5]], "relaxed_in": "r²SCAN", "starting_structure": "a measured one from the Crystallography Open Database"}, "values": {"filled_shells": {"Co 3d": {"electrons_per_atom": 7.9, "centre_eV": -2.97, "lower_mark_eV": -4.7, "upper_mark_eV": -1.6}, "Nb 4d": {"electrons_per_atom": 4.5, "centre_eV": -3.41, "lower_mark_eV": -6.4, "upper_mark_eV": -0.9}, "Sn 5s": {"electrons_per_atom": 1.3, "centre_eV": -9.68, "lower_mark_eV": -10.8, "upper_mark_eV": -6.2}, "Sn 5p": {"electrons_per_atom": 3.1, "centre_eV": -4.82, "lower_mark_eV": -6.7, "upper_mark_eV": -2.1}}, "states_at_the_fermi_level_per_eV_per_atom": 0.35, "mean_states_per_eV_per_atom_in_ranges_from_the_fermi_level": {"−1.5 to 0 eV": 0.33, "−0.3 to 0 eV": 0.26, "0 to 0.3 eV": 0.63, "0 to 1.5 eV": 1.18}, "shares_at_the_fermi_level_percent": {"Nb 4d": 73, "Co 3d": 17, "Sn 5p": 5, "the rest": 4}, "states_at_the_fermi_level_per_eV_per_atom_of_its_element": {"Co 3d": 0.12, "Nb 4d": 1.02, "Sn 5s": 0.006, "Sn 5p": 0.065}}, "ground_state": {"method": "r²SCAN", "program": "our DFT code", "energy_above_hull_meV_per_atom": 95, "magnetic_order": "ferromagnetic"}, "notes_on_the_results": {"notes": ["Within 1.5 eV of the Fermi level the density of states, per eV and atom and averaged over about 0.1 eV, is highest (2.68) at +0.60 eV. It stays above half of that from +0.48 to +0.88 eV. Within 1.5 eV of the Fermi level it is lowest (0.12) at −0.90 eV."]}, "run_times": {"this_property": ["Our DFT code, r²SCAN single point with density of states (4 atoms, 10×10×10 k-mesh, 18×18×18 k-mesh for the density of states, spin-polarised): 22 s on 4 vCPUs (AMD EPYC)."]}}